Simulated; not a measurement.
{"formula": "Ba2TeSe3", "space_group": "Immm", "property": "optical response and colour of a metal", "method": {"name": "r²SCAN+rVV10", "program": "dft", "known_error": "In our tests on 21 metals, its reflectance near 633 nm missed the measured one by 4 percentage points in the median, but by 19 to 28 in copper, TiN and AuAl₂, and in an earlier test by 38 in VN."}, "notes": ["The spectrum is that of independent particles, without local fields or spin–orbit coupling. The free electrons' damping isn't calculated, but taken as 0.1 eV. The transitions between bands are smeared by 0.1 eV, and their lifetimes, which would smooth peaks and dips, are left out.", "The lowest plasmon is taken as the first energy at which ε₁ rises through zero with an ε₂ under 2, or under 5 if that zero is sharp. The strongest peak of energy loss can lie far higher."], "caution": "Some of these results are doubtful; see the notes after them.", "values": {"unscreened_plasma_energy_of_free_electrons_eV": 4.1, "least_unscreened_plasma_energy_over_polarisations_eV": 0.16, "polarisation_of_plasmon_and_onset": "along b", "lowest_plasmon_eV": 2.74, "interband_onset_eV": 1.71, "width_of_clear_window_above_plasmon_eV": 0.0, "reflectance_percent": {"450 nm": 28, "550 nm": 34, "633 nm": 40, "650 nm": 41}, "permittivity_at_633_nm": {"ε1": 4.0, "ε2": 1.3}, "dip_in_reflectance": {"wavelength_nm": 440, "reflectance_percent": 27}, "interband_ε2": {"0.5 eV": 0.01, "0.75 eV": 0.03, "1 eV": 0.19, "1.25 eV": 0.34, "1.5 eV": 1.3, "2 eV": 1.1, "3 eV": 11, "5 eV": 5.2}, "colour_CIELAB": {"L*": 66, "a*": 2, "b*": 9, "C*": 10}, "sunlight_absorbed_by_an_opaque_piece_percent": 59, "daylight_through_a_10_nm_film_percent": 68, "width_of_hyperbolic_range_eV": 1.94, "absorption_of_a_small_sphere_in_water_um2_per_um3": {"400 to 700 nm": 18, "700 to 1350 nm": 1.5}, "mean_interband_ε2_from_800_to_2500_nm": 0.33}, "structure": {"cell": {"a": 4.34, "b": 5.388, "c": 17.029}, "sites": [["Ba", "4i", 0, 0, 0.3542], ["Te", "2a", 0, 0, 0], ["Se", "2d", 0.5, 0, 0.5], ["Se", "4i", 0, 0, 0.1656]], "relaxed_in": "r²SCAN+rVV10", "starting_structure": "a calculated one from the Alexandria database"}, "ground_state": {"method": "r²SCAN+rVV10", "program": "dft", "energy_above_hull_meV_per_atom": 43, "magnetic_order": "none"}, "notes_on_the_results": {"notes": ["A reflectance is a flat surface's at normal incidence, and the colour is that of its mirror reflection in daylight. They and ε are means over polarisations. The film is free-standing, and the sunlight is AM1.5G. The sphere is far smaller than the wavelength, and a value for a range is a mean over photon energy. The dip is the lowest clear local minimum from 390 to 750 nm, and its place is only rough.", "The crystal is so anisotropic that the film is calculated from the whole tensor of ε, and not from its mean. The film's value is the daylight that passes through flat grains which are much wider than the wavelength, averaged over all their orientations, for unpolarised light that falls face on. A single crystal 10 nm thick would pass 46 to 83%, depending on its orientation. A film whose grains are far smaller than its thickness would pass 67%, by Bruggeman's effective medium. We haven't tested either model of the grains against a measured film, and grains of a size between them can give a value outside both.", "The free electrons' plasma energy is 4.10 eV (1.7 along a, 6.9 along b and 0.2 along c). The plasmon is given for light polarised along b, where the crystal conducts best. With the transitions between bands, the lowest plasmon lies at 2.74 eV, where that polarisation's ε₁ rises through zero and ε₂, with the free electrons' part, is 2.0. By axis, the lowest plasmons are: 0.76 eV along a, 2.74 eV along b and none under 8 eV (a zero at 3.45 eV is too damped) along c.", "Up to 8 eV, the mean ε₂ of the transitions between bands has local peaks of 1.6 at 1.6 eV, 12 at 3.1 eV and 6.3 at 5.4 eV. For light polarised along b, the ε₂ of the transitions between bands first reaches 1 at 1.71 eV. It is over 1 at the plasmon, so no clear window, in which it would stay under 1, opens there.", "At 633 nm, by axis, ε is 4.6 + 0.20i along a, −5.4 + 2.2i along b and 13 + 1.7i along c. Depending on the polarisation, it reflects 13% along a, 76% along b and 32% along c, a contrast of 63 points.", "Between 0.5 and 5 eV, a small sphere of it in water absorbs with its most prominent peak at 2.10 eV, where its cross-section for each volume is 31 μm² per μm³ and ε is −3.7 + 2.4i for the polarisation that absorbs most. By 5 eV that cross-section has risen further, to 57. The sphere's plasmon needs ε₁ near −3.5 and a small ε₂.", "From 0.3 eV, the lowest energy that is looked at, to 2.24 eV the crystal is hyperbolic: ε₁ is negative for one polarisation and positive for another, and in both larger in size than ε₂. The loss matters least at 0.94 eV, where ε is 1.8 + 0.36i along a, −46 + 6.0i along b and 12 + 0.02i along c. Its upper end is set by the negative ε₁, and just beyond it ε is −2.7 + 2.7i along b.", "Its free electrons move almost only along one direction. Such a metal often opens a gap by a Peierls distortion, which needs a larger cell or less symmetry than the relaxation allows."]}, "run_times": {"this_property": ["r²SCAN+rVV10 single point with independent-particle optics (6 atoms, 336 k-points, 64 empty bands): 19 min on 4 vCPUs (AMD EPYC)."]}}